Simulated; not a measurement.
{"formula": "Ba3Al2P4", "space_group": "Pnma", "property": "relaxed structure and formation energy", "method": {"name": "r²SCAN+rVV10", "program": "dft", "known_error": "On compounds with a large volume per atom in our tests, it missed measured formation enthalpies by 0.06 eV per atom and volumes by 1.7% on average. Its competing phases and elements may have used one too. Put on one zero, their energies agreed within 0.13 meV per atom in nine of ten, but about one magnetic run in fifty ended in another state."}, "notes": ["A learned potential took the relaxation's first steps, and DFT finished it. No distortion of lower symmetry was looked for, except any that an order of spins or orbitals brings, so the crystal may be unstable against one.", "The hull is built from a list of measured and predicted phases of these elements, in the same method. Most of those were relaxed by a learned potential and then loosely by DFT, which in a few left the potential's cell as it was.", "A label such as Ba1 counts that element's sites, in the structure's order.", "The formation energy is relative to bcc Ba, fcc Al and black P (measured enthalpies usually start from red P or else from white P, which lies higher).", "The gap in r²SCAN+rVV10 is typically 20 to 30% too narrow, by our tests."], "values": {"formation_energy_eV_per_atom": -1.192, "energy_above_hull_meV_per_atom": 0, "cohesive_energy_eV_per_atom": 4.34, "band_gap_eV": 1.56, "gap_is_direct": false, "least_direct_gap_eV": 1.6, "density_g_per_cm3": 4.03, "volume_Å3_per_atom": 27.0, "magnetic_order": "none", "dimensions_of_bonding": 3, "is_polar": false, "nearest_neighbours_Å": {"Al–P": 2.37, "Ba–P": 3.14}, "neighbours": {"Ba1": "6 P at 3.16 to 3.38 Å [BaP₆ octahedron, angles 79 to 96°]", "Ba2": "7 P (6 at 3.14 to 3.52 and 1 at 4.07 Å), 4 Al at 3.72 to 4.06 Å and 2 Ba at 3.85 and 3.98 Å [1 more P at 4.46 Å]", "Al": "4 P at 2.37 to 2.44 Å and 1 Al at 2.88 Å [AlP₄ tetrahedron, angles 99 to 116°]", "P1": "2 Al at 2.43 Å (73° apart) and 6 Ba (4 at 3.16 to 3.40 and 2 at 4.07 Å)", "P2": "2 Al at 2.37 Å (75° apart) and 4 Ba (2 at 3.14 and 2 at 3.23 Å)", "P3": "2 Al at 2.38 and 2.44 Å (81° apart) and 5 Ba at 3.20 to 3.52 Å"}, "shortest_distances_of_other_pairs_Å": {"Ba–Ba": 3.65}, "lowest_mixture_of_other_formulas": [{"formula": "Ba3Al3P5", "space_group": "R-3c", "share_of_atoms": 0.611, "formation_energy_eV_per_atom": -1.121, "structure_is_from": "the Materials Project"}, {"formula": "Ba3AlP3", "space_group": "Cmce", "share_of_atoms": 0.389, "formation_energy_eV_per_atom": -1.251, "structure_is_from": "the Materials Project"}], "energy_above_that_mixture_meV_per_atom": -21}, "measured": ["Measured on Ba3Al2P4 (orthorhombic): density 4.042 g/cm³ (200 K, calculated from X-ray cell).", "Measured on Ba3Al2P4 (orthorhombic): density 4.042 g/cm³ (200 K, X-ray density)."], "structure": {"cell": {"a": 7.264, "b": 11.532, "c": 11.602}, "sites": [["Ba", "4c", 0.0963, 0.25, 0.2341], ["Ba", "8d", 0.0784, 0.0772, 0.8614], ["Al", "8d", 0.0582, 0.125, 0.536], ["P", "4c", 0.3074, 0.25, 0.4721], ["P", "4c", 0.4096, 0.25, 0.8308], ["P", "8d", 0.1531, 0.5568, 0.6128]], "relaxed_in": "r²SCAN+rVV10", "before_relaxation": {"source": "a calculated one from the Materials Project", "space_group": "Pnma", "cell": {"a": 7.336, "b": 11.612, "c": 11.689}, "sites": [["Ba", "4c", 0.0969, 0.25, 0.2328], ["Ba", "8d", 0.0786, 0.0782, 0.8602], ["Al", "8d", 0.0582, 0.1249, 0.5353], ["P", "4c", 0.3041, 0.25, 0.4721], ["P", "4c", 0.4114, 0.25, 0.833], ["P", "8d", 0.1519, 0.5561, 0.6115]]}}, "notes_on_the_results": {"notes": ["Through its 6 P, Ba1 shares faces with 4 Ba, edges with 4 Ba and 2 Al, and corners with 6 Ba (Ba–P–Ba 134 to 141°) and 8 Al. Through its 7 P, Ba2 shares faces with 3 Ba, edges with 4 Ba and 4 Al, and corners with 10 Ba and 6 Al. Through its 4 P, Al shares edges with 5 Ba and 2 Al, and corners with 10 Ba.", "An estimate puts this formula's other structure higher. It rests on a stored DFT result in the DFT code's r²SCAN, shifted by a fit to the scale of the DFT code's r²SCAN+rVV10. Only the shift depends on a structure that a learned potential relaxed. The nearest is in space group C2/c, and is estimated to lie about 10 meV per atom higher.", "The relaxed crystal is itself among the listed phases, one from the Materials Project, and the Materials Project or the COD lists a sample in its space group.", "No moments survive from a start with parallel spins.", "The band gap is indirect, from a point near k = (0, 0, 0.32) to Γ. At their nearest, the two edges' k-points lie 0.17 Å⁻¹ apart. The least direct gap lies at Γ. Here k is in the reciprocal axes of the conventional cell."]}, "run_times": {"relaxation_and_ground_state": ["The learned potential PET-MAD, first guess at the structure, which DFT may not use (36 atoms): 13 s on 4 vCPUs (AMD EPYC).", "r²SCAN+rVV10 single point, 2 runs (36 atoms): 17 s (12 k-points, spin-polarised) and 17 s (54 k-points) on 16 vCPUs (AMD EPYC).", "r²SCAN+rVV10 relaxation (36 atoms, 12 k-points, 5 steps): 19 s on 16 vCPUs (AMD EPYC).", "r²SCAN+rVV10 single point with band energies, 2 runs (36 atoms, 12 k-points): 12 s (bands at 12 k-points) and 37 s (bands at 47 k-points) on 16 vCPUs (AMD EPYC).", "Together these used 28 vCPU-minutes."]}}